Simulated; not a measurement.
{"formula": "KTl3In2Br6", "space_group": "C2/m", "property": "spin–orbit splittings at the band edges", "method": {"name": "r²SCAN with spin–orbit coupling", "program": "dft", "known_error": "In our tests on 11 semiconductors with no atom heavier than tellurium, r²SCAN's split-off energies were typically 5% under the measured ones (in Carrier and Wei, arXiv:cond-mat/0403409), while its gaps are usually too narrow, and its spin splittings have had only one test against measurement (Sakano et al., arXiv:1205.3005)."}, "notes": ["The bands, and so the gap, were made self-consistent with spin–orbit coupling, with no atom moved.", "The crystal has an inversion, which with time reversal keeps every level twofold, so no band's spins are split.", "Coordinates of k are in the reciprocal axes of the conventional cell.", "The remaining notes are on the crystal's structure and ground state.", "Without spin–orbit coupling, the gap in r²SCAN+rVV10 of a halide of Tl or Pb is typically about 10% too narrow.", "With spin–orbit coupling a gap in r²SCAN+rVV10 is usually too narrow, so it needn't be nearer the real one than the gap without."], "values": {"r²SCAN_gap_without_the_coupling_eV": 2.23, "r²SCAN_gap_with_the_coupling_eV": 2.09, "valence_top_at": "zone-boundary point k = (0, 1, 0)", "conduction_bottom_at": "Γ", "valence_spin_splitting_meV": 0, "valence_spin_splitting_coefficient_α_eV_Å": 0, "conduction_spin_splitting_meV": 0, "conduction_spin_splitting_coefficient_α_eV_Å": 0}, "structure": {"cell": {"a": 8.071, "b": 13.949, "c": 8.034, "beta": 109.46}, "sites": [["K", "2a", 0, 0, 0], ["Tl", "2d", 0, 0.5, 0.5], ["Tl", "4h", 0, 0.1677, 0.5], ["In", "4g", 0, 0.3336, 0], ["Br", "4i", 0.2458, 0, 0.7508], ["Br", "8j", 0.2456, 0.165, 0.2437]], "relaxed_in": "r²SCAN+rVV10", "starting_structure": "a calculated one from the Alexandria database"}, "ground_state": {"method": "r²SCAN+rVV10", "program": "dft", "energy_above_hull_meV_per_atom": 42, "magnetic_order": "none"}, "notes_on_the_results": {"notes": ["Without the coupling, neither edge is a threefold level that lies clear of the other bands, so no split-off energy is given."]}, "run_times": {"this_property": ["r²SCAN single point, 2 runs (12 atoms): 8 s (3×3×3 k-mesh) and 26 s (96 k-points) on 4 vCPUs (Intel Xeon).", "r²SCAN single point with band energies, 2 runs (12 atoms, 3×3×3 k-mesh): 5 s (bands at 46 k-points) and 18 s (bands at 75 k-points) on 16 vCPUs (Intel Xeon).", "r²SCAN single point with band energies (12 atoms, 3×3×3 k-mesh, bands at 10 k-points): 8 s on 4 vCPUs (Intel Xeon).", "r²SCAN+SOC single point with band energies (12 atoms, 3×3×3 k-mesh, with a search for the band edges over many further k-points): 36 s on 16 vCPUs (Intel Xeon).", "Together these used 19 vCPU-minutes."]}}